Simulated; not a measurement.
{"material": "amorphous SiO₂/largely crystalline HfO₂ with an oxide layer of 75% Sc and 25% Ta", "family": "dipole layers between amorphous silica and largely crystalline hafnia", "design": {"dopant": "Ta", "codopant": "Sc", "share": 75}, "added_cations_1e14_per_cm2": {"Sc": 5.44, "Ta": 1.81}, "method": "Learned potentials made this structure. NEP89 quenched the two films, and PET-MAD relaxed them, and then, with every mass set to 25 u, melted the middle of the stack at 5000 K, held it at 3200 K for 4.5 ps, cooled it to 1400 K in 9 ps and then to 100 K, and relaxed it. r²SCAN at 500 eV (PAW, Γ point, dipole correction) then relaxed it for up to 12 steps, towards 0.12 eV/Å. Atoms tagged 0 stayed where the potentials put them, and those tagged 2 moved as one body. The undoped stacks' and crystalline oxides' values were calculated beforehand in the DFT code, with the same PAW files. A threshold shift is the vacuum step of a blank, which is the same stack with a layer of HfO₂, less this stack's.", "check_against_measurements": "This method missed its check: for six elements, differences between mean shifts were 0.32 V off, where 0.25 was allowed and predicting no change gives 0.44. That supports a large change's direction, and not its size. The other quantities are unchecked. Measured with Sc alone, in other stacks: −0.05 V for a whole film of its oxide, with fixed charge taken out (Adachi et al., ECS Transactions 11(4), 157, 2007).", "limits": "There is no silicon channel, gate metal or fixed charge, and the layer was put at the interface by hand. The potentials have no explicit long-range electrostatics. PET-MAD's energies favour large dipoles more than r²SCAN's do, so it probably exaggerates differences between layers. The slab's free faces can set its gap. The melt's height is fixed by an assumed volume for each oxide, which the added thickness mostly repeats.", "note": "This is one small glass. Its step scatters from glass to glass by 0.6 to 1.2 V, depending on the layer, so only the mean of many is a prediction. A state's shares are as the DFT code divides it among the atoms, and another division would give other shares.", "zero_of_the_shifts": "The blank only adds HfO₂ to HfO₂, which should shift nothing, yet its vacuum step lies 0.26 ± 0.05 V from that of the stack with no layer, for an unknown cause. So the zero of these shifts is unsure by about that much, and those from the blank were mostly more negative than the measured ones. This layer's mean shift is negative from the blank and positive from the stack with no layer, so the calculation doesn't show which way it moves a threshold.", "threshold_shift_of_all_cells_V": {"mean": -0.131, "standard_error": 0.081, "cells": 126, "mean_from_the_stack_with_no_layer": 0.129}, "r2SCAN": {"vacuum_step_hafnia_less_silica_eV": -0.7, "slab_gap_eV": 4.002, "highest_filled_state_shares": {"Si": 0.0, "O": 0.95, "Hf": 0.05, "Sc": 0.0, "Ta": 0.0}, "lowest_empty_state_shares": {"Si": 0.02, "O": 0.27, "Hf": 0.06, "Sc": 0.51, "Ta": 0.15}, "threshold_shift_V": -1.095, "largest_force_left_eV_per_angstrom": 0.106, "dopants": {"Sc": {"effective_coordination_number": 4.85, "oxygen_bond_angstrom": 2.088, "share_of_its_oxygens_on_Si": 0.57, "share_of_its_oxygens_on_Hf": 0.35}, "Ta": {"effective_coordination_number": 5.1, "oxygen_bond_angstrom": 1.947, "share_of_its_oxygens_on_Si": 0.0, "share_of_its_oxygens_on_Hf": 0.56}}, "Si_O_Si_bridges": 40, "oxygens_on_one_Si": 16, "O_O_bonds": 0}, "structure_from_the_learned_potentials": {"cell_angstrom": [10.5, 10.5, 29.0], "elements": "Si O O Si O O Si O O O O O O O O O O O Si Si O Si O O O O Si Si O O Si O O Si Si O Si O Si Si O O O O Si Si O O O O O O O Si Si O O O Si Si Si O O Si O O O Si O O O Si O O O O Hf O O O O Hf O O O O Hf O O O O O O Hf O Hf O O Hf O O O O Hf Hf Hf Hf Hf O Hf Hf Hf Hf O Hf Hf Hf O Hf O O O O Hf O Hf O O O O O O O O O O Hf O O Hf O Hf O O O Sc O Sc Ta O Ta O O O O Sc O O O O Sc O O O Sc Sc", "tags": "0010011010001101100100001001101110110010011110000110110111001001011101011112112111121122221212222122122211212111212211221112211122121222112221121111111111111111111111", "positions_angstrom": [[9.808, 4.388, 6.142], [6.827, 3.411, 7.935], [5.453, 5.724, 12.522], [0.954, 9.727, 6.589], [6.502, 7.398, 5.593], [3.28, 8.38, 9.526], [3.02, 4.523, 9.33], [2.878, 5.903, 8.497], [8.626, 7.584, 9.928], [0.759, 0.532, 5.603], [5.803, 4.938, 6.145], [9.678, 7.114, 7.597], [10.49, 3.785, 12.639], [4.283, 1.762, 11.517], [9.866, 4.404, 7.756], [8.114, 6.319, 14.908], [9.818, 1.274, 11.995], [4.779, 7.23, 7.43], [6.358, 0.833, 6.577], [8.545, 0.405, 11.332], [8.28, 4.0, 5.747], [10.03, 7.358, 6.034], [0.396, 3.266, 5.649], [7.738, 0.859, 7.476], [5.0, 6.646, 10.011], [0.888, 8.255, 5.908], [6.811, 3.658, 6.339], [9.64, 6.785, 10.937], [2.365, 10.377, 11.704], [4.859, 0.7, 7.293], [10.499, 4.252, 9.205], [0.27, 9.101, 13.576], [2.568, 7.861, 13.163], [3.263, 0.778, 7.727], [5.799, 3.299, 9.154], [3.495, 4.788, 10.879], [3.914, 7.117, 8.773], [10.159, 9.804, 7.611], [5.641, 1.036, 10.929], [6.037, 6.415, 6.788], [4.265, 3.652, 8.754], [8.781, 6.408, 12.271], [5.928, 1.729, 9.524], [1.574, 3.854, 9.165], [0.948, 7.708, 13.059], [0.844, 1.93, 6.454], [7.196, 6.24, 7.947], [6.655, 10.052, 5.596], [10.175, 5.834, 5.467], [1.633, 2.248, 11.373], [6.111, 4.255, 10.428], [2.39, 1.992, 7.017], [10.246, 5.581, 10.065], [2.825, 1.236, 10.939], [7.415, 8.677, 5.99], [8.36, 9.584, 12.242], [9.851, 3.064, 10.115], [3.063, 0.985, 9.346], [9.21, 0.554, 8.123], [8.287, 7.394, 8.365], [0.07, 2.691, 11.508], [6.299, 2.237, 5.732], [8.869, 8.301, 5.346], [8.629, 6.894, 16.361], [10.222, 1.77, 7.653], [4.422, 9.413, 13.543], [7.107, 1.186, 11.699], [3.563, 8.41, 14.493], [7.6, 8.695, 7.632], [8.906, 0.344, 9.742], [2.43, 9.941, 7.257], [5.048, 5.359, 11.022], [3.0, 5.341, 20.097], [9.502, 7.873, 19.34], [7.56, 7.29, 17.54], [6.272, 8.96, 23.643], [6.167, 4.177, 17.542], [5.986, 4.858, 15.728], [2.774, 8.963, 23.645], [1.28, 5.488, 18.306], [2.818, 7.852, 19.506], [9.616, 9.226, 17.817], [6.197, 5.359, 19.959], [4.518, 6.558, 21.64], [4.609, 0.058, 18.024], [1.47, 3.252, 17.303], [4.516, 2.56, 23.217], [9.77, 6.522, 23.602], [1.02, 9.282, 21.832], [2.77, 3.708, 23.654], [7.987, 4.674, 18.26], [6.268, 1.267, 23.588], [1.896, 1.402, 14.785], [2.77, 10.397, 22.111], [1.012, 1.312, 21.632], [6.272, 10.398, 22.115], [4.516, 1.307, 21.631], [4.686, 8.092, 17.845], [9.771, 10.402, 22.118], [9.772, 8.965, 23.649], [9.784, 5.432, 19.954], [4.521, 9.28, 21.826], [8.02, 1.311, 21.635], [4.522, 7.814, 23.221], [1.009, 1.25, 19.404], [7.948, 6.405, 19.501], [1.018, 2.56, 23.222], [10.074, 4.296, 18.031], [6.265, 3.709, 23.644], [0.941, 7.021, 19.52], [6.178, 9.337, 18.48], [6.013, 6.255, 14.349], [8.023, 7.814, 23.222], [1.014, 8.588, 18.019], [6.268, 5.148, 22.121], [2.769, 5.149, 22.127], [4.567, 6.738, 19.478], [7.139, 0.69, 14.605], [1.021, 7.816, 23.227], [9.768, 1.269, 23.592], [10.276, 0.616, 17.566], [2.706, 0.026, 19.961], [9.909, 2.61, 19.29], [9.77, 5.152, 22.128], [8.024, 6.56, 21.639], [2.931, 4.175, 18.498], [9.841, 0.043, 19.986], [6.227, 0.38, 19.954], [8.021, 4.034, 21.834], [8.024, 9.283, 21.829], [2.561, 2.59, 19.724], [2.77, 6.521, 23.598], [9.759, 3.005, 16.378], [2.766, 1.267, 23.582], [1.019, 4.035, 21.84], [6.273, 6.518, 23.592], [2.957, 9.25, 17.803], [4.437, 5.404, 17.918], [4.516, 4.031, 21.829], [8.018, 2.562, 23.221], [9.768, 3.711, 23.654], [4.289, 1.342, 19.525], [8.126, 3.493, 14.179], [1.016, 6.563, 21.644], [6.354, 7.921, 19.841], [9.432, 5.016, 13.708], [9.212, 8.394, 15.954], [0.742, 0.509, 13.484], [0.855, 1.692, 16.315], [9.774, 5.912, 16.822], [8.185, 2.085, 15.345], [2.12, 0.769, 17.579], [6.835, 8.176, 13.932], [0.477, 7.582, 11.484], [9.9, 1.024, 14.931], [8.33, 1.236, 19.478], [2.812, 9.015, 15.766], [5.384, 9.952, 11.137], [7.137, 2.474, 16.879], [4.754, 2.942, 18.406], [6.372, 9.959, 13.269], [7.877, 10.261, 18.029], [4.381, 7.107, 14.923], [0.234, 6.599, 13.964], [8.818, 8.121, 13.774], [3.662, 8.884, 11.414]]}, "structure_after_r2SCAN": {"cell_angstrom": [10.5, 10.5, 29.0], "elements": "Si O O Si O O Si O O O O O O O O O O O Si Si O Si O O O O Si Si O O Si O O Si Si O Si O Si Si O O O O Si Si O O O O O O O Si Si O O O Si Si Si O O Si O O O Si O O O Si O O O O Hf O O O O Hf O O O O Hf O O O O O O Hf O Hf O O Hf O O O O Hf Hf Hf Hf Hf O Hf Hf Hf Hf O Hf Hf Hf O Hf O O O O Hf O Hf O O O O O O O O O O Hf O O Hf O Hf O O O Sc O Sc Ta O Ta O O O O Sc O O O O Sc O O O Sc Sc", "tags": "0010011010001101100100001001101110110010011110000110110111001001011101011112112111121122221212222122122211212111212211221112211122121222112221121111111111111111111111", "positions_angstrom": [[9.808, 4.388, 6.142], [6.827, 3.411, 7.935], [5.504, 5.675, 12.492], [0.954, 9.727, 6.589], [6.502, 7.398, 5.593], [3.278, 8.409, 9.444], [3.017, 4.516, 9.325], [2.878, 5.903, 8.497], [8.634, 7.537, 9.926], [0.759, 0.532, 5.603], [5.803, 4.938, 6.145], [9.678, 7.114, 7.597], [10.591, 3.722, 12.552], [4.331, 1.67, 11.527], [9.866, 4.404, 7.756], [8.248, 6.204, 14.751], [9.848, 1.193, 11.936], [4.779, 7.23, 7.43], [6.358, 0.833, 6.577], [8.564, 0.351, 11.301], [8.28, 4.0, 5.747], [10.03, 7.358, 6.034], [0.396, 3.266, 5.649], [7.738, 0.859, 7.476], [4.949, 6.689, 10.072], [0.888, 8.255, 5.908], [6.811, 3.658, 6.339], [9.659, 6.703, 10.904], [2.462, 10.244, 11.649], [4.859, 0.7, 7.293], [10.508, 4.182, 9.188], [0.391, 8.947, 13.455], [2.681, 7.68, 12.994], [3.263, 0.778, 7.727], [5.797, 3.291, 9.149], [3.497, 4.77, 10.872], [3.914, 7.117, 8.773], [10.159, 9.804, 7.611], [5.687, 0.981, 10.901], [6.037, 6.415, 6.788], [4.265, 3.652, 8.754], [8.844, 6.316, 12.246], [5.938, 1.728, 9.517], [1.59, 3.816, 9.15], [1.055, 7.548, 12.945], [0.844, 1.93, 6.454], [7.196, 6.24, 7.947], [6.655, 10.052, 5.596], [10.175, 5.834, 5.467], [1.656, 2.088, 11.354], [6.12, 4.274, 10.392], [2.39, 1.992, 7.017], [10.23, 5.495, 10.036], [2.89, 1.133, 10.931], [7.415, 8.677, 5.99], [8.401, 9.504, 12.164], [9.886, 2.965, 10.067], [3.104, 0.969, 9.334], [9.21, 0.554, 8.123], [8.287, 7.394, 8.365], [0.11, 2.599, 11.461], [6.299, 2.237, 5.732], [8.869, 8.301, 5.346], [8.788, 6.802, 16.172], [10.222, 1.77, 7.653], [4.54, 9.198, 13.386], [7.145, 1.139, 11.671], [3.655, 8.214, 14.332], [7.6, 8.695, 7.632], [8.9, 0.295, 9.713], [2.43, 9.941, 7.257], [5.046, 5.341, 11.017], [3.212, 5.159, 19.758], [9.671, 7.733, 19.036], [7.634, 7.14, 17.273], [6.485, 8.763, 23.287], [6.398, 4.053, 17.41], [6.213, 4.657, 15.563], [2.987, 8.766, 23.289], [1.512, 5.337, 17.984], [3.005, 7.676, 19.223], [9.857, 9.165, 17.603], [6.395, 5.142, 19.549], [4.731, 6.36, 21.285], [4.824, -0.105, 17.673], [1.702, 3.102, 17.005], [4.73, 2.362, 22.861], [9.983, 6.324, 23.246], [1.233, 9.085, 21.476], [2.983, 3.511, 23.298], [8.259, 4.572, 17.98], [6.481, 1.069, 23.232], [2.078, 1.258, 14.465], [2.984, 10.2, 21.756], [1.226, 1.114, 21.276], [6.485, 10.2, 21.759], [4.729, 1.11, 21.275], [4.85, 7.932, 17.542], [9.985, 10.204, 21.762], [9.985, 8.768, 23.294], [10.024, 5.302, 19.628], [4.734, 9.083, 21.47], [8.234, 1.113, 21.28], [4.735, 7.616, 22.866], [1.207, 1.14, 19.082], [8.16, 6.276, 19.194], [1.231, 2.362, 22.866], [10.309, 4.175, 17.736], [6.478, 3.511, 23.289], [1.126, 6.858, 19.197], [6.382, 9.144, 18.152], [6.132, 6.142, 14.297], [8.236, 7.616, 22.866], [1.209, 8.448, 17.755], [6.482, 4.951, 21.765], [2.982, 4.952, 21.771], [4.748, 6.576, 19.152], [7.259, 0.58, 14.519], [1.234, 7.618, 22.871], [9.981, 1.072, 23.236], [10.434, 0.577, 17.271], [2.917, -0.157, 19.588], [10.117, 2.491, 18.988], [9.983, 4.954, 21.772], [8.237, 6.362, 21.284], [3.158, 4.003, 18.172], [10.027, -0.116, 19.601], [6.436, 0.192, 19.609], [8.234, 3.836, 21.479], [8.238, 9.085, 21.473], [2.788, 2.417, 19.398], [2.984, 6.323, 23.242], [10.038, 2.994, 15.992], [2.979, 1.069, 23.227], [1.233, 3.838, 21.484], [6.487, 6.32, 23.236], [3.144, 9.107, 17.578], [4.633, 5.25, 17.596], [4.729, 3.833, 21.474], [8.232, 2.365, 22.866], [9.981, 3.513, 23.298], [4.507, 1.158, 19.185], [8.217, 3.316, 14.049], [1.229, 6.365, 21.288], [6.528, 7.747, 19.548], [9.572, 4.866, 13.739], [9.358, 8.292, 15.763], [0.901, 0.33, 13.229], [1.068, 1.576, 16.002], [9.968, 5.848, 16.598], [8.385, 1.93, 15.222], [2.294, 0.622, 17.26], [6.937, 8.091, 13.92], [0.527, 7.476, 11.386], [10.06, 0.891, 14.71], [8.492, 1.124, 19.07], [2.883, 8.886, 15.543], [5.461, 9.892, 11.027], [7.514, 2.293, 16.892], [4.975, 2.772, 18.114], [6.461, 9.85, 13.215], [8.059, 10.097, 17.685], [4.451, 6.922, 14.828], [0.396, 6.428, 13.86], [8.915, 8.018, 13.648], [3.798, 8.744, 11.331]]}, "run_times": ["melt and quench of 2 cells with the learned potential PET-MAD, 64 runs (166 atoms): 2,144 to 5,477 s each on 4 vCPUs (AMD EPYC, Intel Xeon).", "r²SCAN relaxation, 127 runs (166 atoms): 121 to 1,001 s each on 16 vCPUs (AMD EPYC, Intel Xeon).", "HSE06 single point, 4 runs (166 atoms): 422 to 528 s each on 16 vCPUs (AMD EPYC)."]}